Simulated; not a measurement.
{"formula": "LiMn2P3O10", "space_group": "P2_1/m", "property": "Bader charges", "method": {"name": "r²SCAN+U (U = 1.7 eV on Mn), with Bader's analysis of the density", "program": "our DFT code", "known_error": "In our tests on over 100 crystals, our DFT code's and VASP's mean charges of an element differed by 0.01 e in the median, and by about 0.3 e at most, in perchlorates, where our DFT code's match a calculation with all the electrons."}, "notes": ["Sites are numbered by element in the order of the structure's list, and are given only where an element's atoms differ by 0.05 e or more.", "A Bader charge is not an oxidation state: in a salt it's usually smaller, and in an alloy it also counts how the atoms share the space.", "Our own script averages the atoms' charges, and gives any maximum of the density on a bond between two like atoms of a non-metal or metalloid to those atoms.", "The remaining notes are on the crystal's structure and ground state.", "In our tests on oxides of divalent Mn or Ni, the gap in r²SCAN with a U was mostly too narrow, by up to 1.8 eV.", "r²SCAN+U can choose the wrong magnetic order, or give one to a crystal that really has none."], "values": {"mean_charges_e": {"Li": 0.92, "Mn": 1.62, "P": 3.88, "O": -1.58}, "charges_of_unlike_sites_e": {"O1": -1.57, "O2": -1.61, "O3": -1.62, "O4": -1.57, "O5": -1.57, "O6": -1.56, "O7": -1.58}, "mean_basin_volumes_Å3": {"Li": 3.6, "Mn": 10.2, "P": 2.8, "O": 15.1}}, "structure": {"cell": {"a": 4.645, "b": 8.702, "c": 9.149, "beta": 97.39}, "sites": [["Li", "2a", 0, 0, 0], ["Mn", "4f", 0.0346, 0.0642, 0.3318], ["P", "2e", 0.3315, 0.25, 0.8247], ["P", "2e", 0.4579, 0.25, 0.1378], ["P", "2e", 0.598, 0.25, 0.5365], ["O", "2e", 0.3002, 0.25, 0.4466], ["O", "2e", 0.5562, 0.25, 0.9721], ["O", "2e", 0.554, 0.25, 0.709], ["O", "2e", 0.7493, 0.25, 0.2345], ["O", "4f", 0.1595, 0.1038, 0.8186], ["O", "4f", 0.231, 0.6039, 0.4829], ["O", "4f", 0.2825, 0.1044, 0.1495]], "relaxed_in": "r²SCAN+U (U = 1.7 eV on Mn)", "starting_structure": "a calculated one from the Materials Project"}, "ground_state": {"method": "r²SCAN+U", "program": "our DFT code", "energy_above_hull_meV_per_atom": 0, "magnetic_order": "antiferromagnetic"}, "run_times": {"this_property": ["Our DFT code, r²SCAN+U single point with Bader charges (32 atoms, 108 k-points, spin-polarised): 94 s on 16 vCPUs (Intel Xeon)."]}}